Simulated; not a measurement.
{"formula": "Li3Y2NpSe6", "space_group": "C2/m", "property": "effective masses", "method": {"name": "r²SCAN without spin–orbit coupling or phonons, as the bare bands' conductivity masses, averaged over each edge's carriers at 300 K", "program": "The DFT code and BoltzTraP2 26.3.1", "known_error": "We have no test on magnets or on f bands, whose masses depend strongly on the functional."}, "notes": ["A carrier's mass is the harmonic mean over directions.", "The distance to the next band is the least at one k-point, among the states within 0.1 eV of the edge.", "A density-of-states mass is that of one band with both spins which would hold as many carriers.", "The moments are held in their order, which a real crystal may have lost at 300 K. Another order, even of nearly the same energy, can halve or double a heavy mass.", "In reality an actinide's 5f bands are much changed by spin–orbit coupling and by correlation, which are left out, so the figures for any edge that is made of them are only a rough guide.", "Coordinates of k are in the reciprocal axes of the conventional cell.", "The remaining notes are on the crystal's structure and ground state.", "A partly filled 5f shell has several states in r²SCAN, and a calculation can end in one that is up to 0.1 eV per atom above the lowest, with another gap and another ranking of the magnetic orders.", "The ground state's moments on neptunium are the spins alone, without the orbital moments that spin–orbit coupling brings. The real moments on neptunium, and their order, may be quite different, or they may vanish.", "r²SCAN puts the filled 5f levels of neptunium too high and the empty ones too low, so the real gap may be much wider than r²SCAN's.", "With spin–orbit coupling a gap in r²SCAN is usually too narrow, so it needn't be nearer the real one than the gap without.", "r²SCAN can choose the wrong magnetic order, or give one to a crystal that really has none."], "caution": "Some of these results are doubtful; see the notes after them.", "structure": {"cell": {"a": 7.118, "b": 12.334, "c": 6.904, "beta": 110.07}, "sites": [["Li", "2a", 0, 0, 0], ["Li", "4g", 0, 0.3304, 0], ["Y", "4h", 0, 0.1664, 0.5], ["Np", "2d", 0, 0.5, 0.5], ["Se", "4i", 0.2441, 0, 0.7537], ["Se", "8j", 0.2457, 0.1702, 0.2473]], "relaxed_in": "r²SCAN", "starting_structure": "a calculated one from the Alexandria database"}, "values": {"electron_mass_mₑ": 0.43, "electron_masses_by_direction_mₑ": {"along b": 0.38, "along a": 0.38, "normal to the ab plane": 0.58}, "electron_density_of_states_mass_mₑ": 0.7, "effective_density_of_conduction_states_at_300_K_per_cm3": 1.5e+19, "conduction_bottom_at": "zone-boundary point k = (0, 1, 0)", "distance_to_the_next_conduction_band_of_its_spin_eV": 0.44, "distance_to_the_conduction_bottom_of_the_other_spin_eV": 0.2, "hole_mass_mₑ": 1.6, "hole_masses_by_direction_mₑ": {"along b": 1.1, "at 2° from a": 1.2, "at 2° from the normal to the ab plane": 11}, "hole_density_of_states_mass_mₑ": 2.3, "effective_density_of_valence_states_at_300_K_per_cm3": 8.5e+19, "valence_top_at": "Γ", "distance_to_the_next_valence_band_of_its_spin_eV": 0.0, "distance_to_the_valence_top_of_the_other_spin_eV": 1.09}, "ground_state": {"method": "r²SCAN", "program": "dft", "energy_above_hull_meV_per_atom": 7, "magnetic_order": "ferromagnetic", "kind_of_order_is_decided_in_this_method": false}, "notes_on_the_results": {"notes": ["Two bands of one spin meet at the valence top, to within 5 meV.", "HSE06 puts the conduction bottom at zone-boundary point k = (0.5, 0.5, −0.5), so the electrons' masses may differ from these.", "The gap of these bands, 0.99 eV, is well under HSE06's, 1.70, so their edges may be other states than the real ones, or have other shapes.", "The remaining notes are on the crystal's structure and ground state.", "The magnetic order is undecided, since the lowest states are too close to rank with confidence.", "The gap depends on the order: in r²SCAN and on the same k-points, another state, with opposed spins and no net moment, has a gap that is 0.11 eV wider.", "The magnetic order is in doubt, since the runs that ranked the orders may have filled the orbitals differently."]}, "run_times": {"this_property": ["r²SCAN single point with band energies, 6 runs (12 atoms, 162 k-points, spin-polarised): from 69 s (bands at 266 k-points) to 2.2 min (bands at 320 k-points) on 16 vCPUs (Intel Xeon), summing to 9.5 min.", "BoltzTraP2, band interpolation and Boltzmann transport (12 atoms, 9 bands, 715 irreducible k-points): 40 s on 4 vCPUs (AMD EPYC).", "Together these used 2.6 vCPU-hours."]}}